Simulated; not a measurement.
{"material": "amorphous B₀.₅Zr₀.₅O₁.₀₇N₀.₄₆ on 4H-SiC", "family": "amorphous insulators on GaN and silicon carbide", "design": {"channel": "4H-SiC", "host": "Zr", "guest": "B", "share": 0.5, "nitrogen": 0.3}, "what": "one periodic stack of amorphous B₀.₅Zr₀.₅O₁.₀₇N₀.₄₆ and 4H-SiC(0001), with two interfaces", "formula": "Zr22B22C120H24N24O53Si120", "method": "Quenched from the melt with the learned potential PET-MAD, and partly relaxed in r²SCAN with the channel's inner planes held. The barriers use this stack's line-up, HSE06 edges for the channel, and dielectric-dependent PBE0 edges for the vibrating glass. The channel is two mirrored halves, whose backs are capped with hydrogen and face each other across a gap.", "check_against_measurements": {"summary": "Barriers for holes were compared with 18 photoemission values from three groups, mostly of simple oxides on GaN. A change of insulator within one group's values was 0.63 eV off, against 1.03 eV for predicting no change, but among the metal oxides alone it was hardly better than predicting no change. Barriers for electrons failed the same check (1.6 eV off, no better than no change), and oxynitrides, the interface's own dipole and the other properties are unchecked.", "properties": {"barrier for holes": {"bar": "missed, with an error in a change of 0.63 eV, where 0.5 was allowed and predicting no change gives 1.03", "least_change_taken_as_resolved": "0.65 eV"}}, "failed": {"barrier for electrons": "an error in a change of 1.63 eV, against a bar of 0.50 and 1.60 for predicting no change"}}, "known_limit": "Against 12 measured cases on GaN and SiC, ten of this method's conduction edges were within about 0.8 eV, as often high as low. MgO's was about 3 eV too low, and that of an oxide of Al and Ti 1.5 eV too high. So a change in the barrier for electrons between insulators was no better than predicting none.", "caveats": ["By our own rule, a cell is partly crystallised if its cations' strongest Bragg peak is over half a perfect crystal's. Glassy ones have 0.15 to 0.4 of it, and some lie between.", "The hybrid's gaps of these glasses can miss those of real films by about 2 eV either way. Silica's is 9.9 eV against a measured 8.9 (Afanas'ev and Stesmans, 2000), and MgO's barriers on GaN are 2.3 eV for holes and 0.1 for electrons, against a measured 1.2 and 2.8 (Supardan and colleagues, 2019)."], "quench_ps": 14.1, "partly_crystallised": false, "strongest_bragg_peak_of_the_cations": 0.153, "barriers_ev": {"electrons": 0.776, "holes": 1.056}, "r2scan_gap_at_one_k_point_ev": 2.453, "largest_force_left_ev_angstrom": 0.083, "structure_from_learned_potential": {"lattice_angstrom": [[9.228, 5.328, 0.0], [-9.228, 5.328, 0.0], [0.0, 0.0, 44.558]], "sites_fractional": [["Si", 0.0055, 0.51, 0.6178], ["Si", 0.1655, 0.8388, 0.6156], ["Si", 0.0005, 0.0045, 0.6125], ["Si", 0.1703, 0.3348, 0.615], ["Si", 0.3304, 0.6676, 0.6172], ["Si", 0.3292, 0.1694, 0.6143], ["Si", 0.5005, 0.5047, 0.6107], ["Si", 0.6665, 0.8362, 0.6128], ["Si", 0.4961, 0.0009, 0.6179], ["Si", 0.6646, 0.343, 0.6155], ["Si", 0.8361, 0.6717, 0.6163], ["Si", 0.8328, 0.1674, 0.6166], ["C", 0.1683, 0.6724, 0.6016], ["C", 0.3337, 0.0037, 0.6017], ["C", 0.1662, 0.17, 0.5992], ["C", 0.3329, 0.5038, 0.6005], ["C", 0.4977, 0.8355, 0.6021], ["C", 0.4984, 0.3354, 0.6001], ["C", 0.67, 0.6707, 0.6001], ["C", 0.832, 0.0031, 0.5999], ["C", 0.6647, 0.1713, 0.6041], ["C", 0.8355, 0.5038, 0.6023], ["C", 0.9991, 0.8354, 0.6007], ["C", 0.0016, 0.3376, 0.6036], ["Si", 0.167, 0.6676, 0.5591], ["Si", 0.3336, 0.0003, 0.559], ["Si", 0.1666, 0.1673, 0.5577], ["Si", 0.3325, 0.5007, 0.5582], ["Si", 0.4987, 0.8338, 0.5591], ["Si", 0.4998, 0.3331, 0.5579], ["Si", 0.6681, 0.6677, 0.5579], ["Si", 0.8331, 0.0008, 0.558], ["Si", 0.666, 0.1674, 0.5597], ["Si", 0.8343, 0.5007, 0.5592], ["Si", 0.9997, 0.8329, 0.5584], ["Si", 0.0002, 0.3342, 0.5596], ["C", 0.1667, 0.5, 0.5445], ["C", 0.3333, 0.8333, 0.5445], ["C", 0.1667, 1.0, 0.5445], ["C", 0.3333, 0.3333, 0.5445], ["C", 0.5, 0.6667, 0.5445], ["C", 0.5, 0.1667, 0.5445], ["C", 0.6667, 0.5, 0.5445], ["C", 0.8333, 0.8333, 0.5445], ["C", 0.6667, 1.0, 0.5445], ["C", 0.8333, 0.3333, 0.5445], ["C", 0.0, 0.6667, 0.5445], ["C", 0.0, 0.1667, 0.5445], ["Si", 0.1667, 0.5, 0.502], ["Si", 0.3333, 0.8333, 0.502], ["Si", 0.1667, 1.0, 0.502], ["Si", 0.3333, 0.3333, 0.502], ["Si", 0.5, 0.6667, 0.502], ["Si", 0.5, 0.1667, 0.502], ["Si", 0.6667, 0.5, 0.502], ["Si", 0.8333, 0.8333, 0.502], ["Si", 0.6667, 1.0, 0.502], ["Si", 0.8333, 0.3333, 0.502], ["Si", 0.0, 0.6667, 0.502], ["Si", 0.0, 0.1667, 0.502], ["C", 0.1667, 0.6667, 0.4878], ["C", 0.3333, 0.0, 0.4878], ["C", 0.1667, 0.1667, 0.4878], ["C", 0.3333, 0.5, 0.4878], ["C", 0.5, 0.8333, 0.4878], ["C", 0.5, 0.3333, 0.4878], ["C", 0.6667, 0.6667, 0.4878], ["C", 0.8333, 0.0, 0.4878], ["C", 0.6667, 0.1667, 0.4878], ["C", 0.8333, 0.5, 0.4878], ["C", 0.0, 0.8333, 0.4878], ["C", 0.0, 0.3333, 0.4878], ["Si", 0.1667, 0.6667, 0.4455], ["Si", 0.3333, 0.0, 0.4455], ["Si", 0.1667, 0.1667, 0.4455], ["Si", 0.3333, 0.5, 0.4455], ["Si", 0.5, 0.8333, 0.4455], ["Si", 0.5, 0.3333, 0.4455], ["Si", 0.6667, 0.6667, 0.4455], ["Si", 0.8333, 0.0, 0.4455], ["Si", 0.6667, 0.1667, 0.4455], ["Si", 0.8333, 0.5, 0.4455], ["Si", 0.0, 0.8333, 0.4455], ["Si", 0.0, 0.3333, 0.4455], ["C", 1.0, 0.5, 0.4315], ["C", 0.1667, 0.8333, 0.4315], ["C", 0.0, 0.0, 0.4315], ["C", 0.1667, 0.3333, 0.4315], ["C", 0.3333, 0.6667, 0.4315], ["C", 0.3333, 0.1667, 0.4315], ["C", 0.5, 0.5, 0.4315], ["C", 0.6667, 0.8333, 0.4315], ["C", 0.5, 1.0, 0.4315], ["C", 0.6667, 0.3333, 0.4315], ["C", 0.8333, 0.6667, 0.4315], ["C", 0.8333, 0.1667, 0.4315], ["Si", 1.0, 0.5, 0.389], ["Si", 0.1667, 0.8333, 0.389], ["Si", 0.0, 0.0, 0.389], ["Si", 0.1667, 0.3333, 0.389], ["Si", 0.3333, 0.6667, 0.389], ["Si", 0.3333, 0.1667, 0.389], ["Si", 0.5, 0.5, 0.389], ["Si", 0.6667, 0.8333, 0.389], ["Si", 0.5, 1.0, 0.389], ["Si", 0.6667, 0.3333, 0.389], ["Si", 0.8333, 0.6667, 0.389], ["Si", 0.8333, 0.1667, 0.389], ["C", 0.1667, 0.6667, 0.3748], ["C", 0.3333, 0.0, 0.3748], ["C", 0.1667, 0.1667, 0.3748], ["C", 0.3333, 0.5, 0.3748], ["C", 0.5, 0.8333, 0.3748], ["C", 0.5, 0.3333, 0.3748], ["C", 0.6667, 0.6667, 0.3748], ["C", 0.8333, 0.0, 0.3748], ["C", 0.6667, 0.1667, 0.3748], ["C", 0.8333, 0.5, 0.3748], ["C", 0.0, 0.8333, 0.3748], ["C", 0.0, 0.3333, 0.3748], ["H", 0.1667, 0.6667, 0.3508], ["H", 0.3333, 0.0, 0.3508], ["H", 0.1667, 0.1667, 0.3508], ["H", 0.3333, 0.5, 0.3508], ["H", 0.5, 0.8333, 0.3508], ["H", 0.5, 0.3333, 0.3508], ["H", 0.6667, 0.6667, 0.3508], ["H", 0.8333, 0.0, 0.3508], ["H", 0.6667, 0.1667, 0.3508], ["H", 0.8333, 0.5, 0.3508], ["H", 0.0, 0.8333, 0.3508], ["H", 0.0, 0.3333, 0.3508], ["Si", 0.9983, 0.5063, 0.9977], ["Si", 0.1555, 0.8376, 0.995], ["Si", 0.0031, 0.0052, 0.0041], ["Si", 0.1651, 0.3357, 0.0013], ["Si", 0.3375, 0.6762, 0.9976], ["Si", 0.3332, 0.1701, 0.0003], ["Si", 0.5004, 0.5059, 0.0025], ["Si", 0.6691, 0.8336, 0.0014], ["Si", 0.5083, 0.0093, 0.9978], ["Si", 0.6662, 0.331, 0.0002], ["Si", 0.8273, 0.6693, 0.0028], ["Si", 0.8367, 0.1685, 0.9997], ["C", 0.1661, 0.6736, 0.0105], ["C", 0.3313, 0.9998, 0.0109], ["C", 0.1692, 0.172, 0.0159], ["C", 0.3314, 0.5054, 0.0137], ["C", 0.5036, 0.8395, 0.013], ["C", 0.5011, 0.3359, 0.0141], ["C", 0.6649, 0.6692, 0.0165], ["C", 0.8337, 0.002, 0.0147], ["C", 0.6707, 0.1696, 0.0147], ["C", 0.8318, 0.5023, 0.0132], ["C", 0.9974, 0.8346, 0.0148], ["C", 0.9996, 0.3396, 0.0131], ["Si", 0.1668, 0.6685, 0.055], ["Si", 0.3325, 0.9989, 0.0552], ["Si", 0.1677, 0.168, 0.0575], ["Si", 0.3326, 0.5013, 0.0565], ["Si", 0.5004, 0.8346, 0.056], ["Si", 0.5002, 0.3333, 0.0566], ["Si", 0.6663, 0.6672, 0.0579], ["Si", 0.8327, 0.0003, 0.0571], ["Si", 0.6672, 0.1668, 0.0566], ["Si", 0.8332, 0.4998, 0.0564], ["Si", 0.0004, 0.8333, 0.057], ["Si", 0.9997, 0.3351, 0.0562], ["C", 0.1667, 0.5, 0.0705], ["C", 0.3333, 0.8333, 0.0705], ["C", 0.1667, 1.0, 0.0705], ["C", 0.3333, 0.3333, 0.0705], ["C", 0.5, 0.6667, 0.0705], ["C", 0.5, 0.1667, 0.0705], ["C", 0.6667, 0.5, 0.0705], ["C", 0.8333, 0.8333, 0.0705], ["C", 0.6667, 1.0, 0.0705], ["C", 0.8333, 0.3333, 0.0705], ["C", 0.0, 0.6667, 0.0705], ["C", 0.0, 0.1667, 0.0705], ["Si", 0.1667, 0.5, 0.113], ["Si", 0.3333, 0.8333, 0.113], ["Si", 0.1667, 1.0, 0.113], ["Si", 0.3333, 0.3333, 0.113], ["Si", 0.5, 0.6667, 0.113], ["Si", 0.5, 0.1667, 0.113], ["Si", 0.6667, 0.5, 0.113], ["Si", 0.8333, 0.8333, 0.113], ["Si", 0.6667, 1.0, 0.113], ["Si", 0.8333, 0.3333, 0.113], ["Si", 0.0, 0.6667, 0.113], ["Si", 0.0, 0.1667, 0.113], ["C", 0.1667, 0.6667, 0.1272], ["C", 0.3333, 0.0, 0.1272], ["C", 0.1667, 0.1667, 0.1272], ["C", 0.3333, 0.5, 0.1272], ["C", 0.5, 0.8333, 0.1272], ["C", 0.5, 0.3333, 0.1272], ["C", 0.6667, 0.6667, 0.1272], ["C", 0.8333, 0.0, 0.1272], ["C", 0.6667, 0.1667, 0.1272], ["C", 0.8333, 0.5, 0.1272], ["C", 0.0, 0.8333, 0.1272], ["C", 0.0, 0.3333, 0.1272], ["Si", 0.1667, 0.6667, 0.1695], ["Si", 0.3333, 0.0, 0.1695], ["Si", 0.1667, 0.1667, 0.1695], ["Si", 0.3333, 0.5, 0.1695], ["Si", 0.5, 0.8333, 0.1695], ["Si", 0.5, 0.3333, 0.1695], ["Si", 0.6667, 0.6667, 0.1695], ["Si", 0.8333, 0.0, 0.1695], ["Si", 0.6667, 0.1667, 0.1695], ["Si", 0.8333, 0.5, 0.1695], ["Si", 0.0, 0.8333, 0.1695], ["Si", 0.0, 0.3333, 0.1695], ["C", 1.0, 0.5, 0.1835], ["C", 0.1667, 0.8333, 0.1835], ["C", 0.0, 0.0, 0.1835], ["C", 0.1667, 0.3333, 0.1835], ["C", 0.3333, 0.6667, 0.1835], ["C", 0.3333, 0.1667, 0.1835], ["C", 0.5, 0.5, 0.1835], ["C", 0.6667, 0.8333, 0.1835], ["C", 0.5, 1.0, 0.1835], ["C", 0.6667, 0.3333, 0.1835], ["C", 0.8333, 0.6667, 0.1835], ["C", 0.8333, 0.1667, 0.1835], ["Si", 1.0, 0.5, 0.226], ["Si", 0.1667, 0.8333, 0.226], ["Si", 0.0, 0.0, 0.226], ["Si", 0.1667, 0.3333, 0.226], ["Si", 0.3333, 0.6667, 0.226], ["Si", 0.3333, 0.1667, 0.226], ["Si", 0.5, 0.5, 0.226], ["Si", 0.6667, 0.8333, 0.226], ["Si", 0.5, 1.0, 0.226], ["Si", 0.6667, 0.3333, 0.226], ["Si", 0.8333, 0.6667, 0.226], ["Si", 0.8333, 0.1667, 0.226], ["C", 0.1667, 0.6667, 0.2402], ["C", 0.3333, 0.0, 0.2402], ["C", 0.1667, 0.1667, 0.2402], ["C", 0.3333, 0.5, 0.2402], ["C", 0.5, 0.8333, 0.2402], ["C", 0.5, 0.3333, 0.2402], ["C", 0.6667, 0.6667, 0.2402], ["C", 0.8333, 0.0, 0.2402], ["C", 0.6667, 0.1667, 0.2402], ["C", 0.8333, 0.5, 0.2402], ["C", 0.0, 0.8333, 0.2402], ["C", 0.0, 0.3333, 0.2402], ["H", 0.1667, 0.6667, 0.2642], ["H", 0.3333, 0.0, 0.2642], ["H", 0.1667, 0.1667, 0.2642], ["H", 0.3333, 0.5, 0.2642], ["H", 0.5, 0.8333, 0.2642], ["H", 0.5, 0.3333, 0.2642], ["H", 0.6667, 0.6667, 0.2642], ["H", 0.8333, 0.0, 0.2642], ["H", 0.6667, 0.1667, 0.2642], ["H", 0.8333, 0.5, 0.2642], ["H", 0.0, 0.8333, 0.2642], ["H", 0.0, 0.3333, 0.2642], ["O", 0.3075, 0.0677, 0.8038], ["N", 0.0292, 0.542, 0.6563], ["Zr", 0.5802, 0.9186, 0.7464], ["O", 0.8221, 0.8323, 0.8759], ["N", 0.3759, 0.8936, 0.756], ["Zr", 0.3752, 0.5091, 0.7628], ["B", 0.6224, 0.4493, 0.7934], ["O", 0.9868, 0.5225, 0.9602], ["N", 0.3614, 0.9832, 0.7027], ["O", 0.8122, 0.0001, 0.7589], ["Zr", 0.9546, 0.6425, 0.9311], ["N", 0.897, 0.6512, 0.7314], ["O", 0.5453, 0.3266, 0.8103], ["O", 0.0011, 0.467, 0.8597], ["Zr", 0.3157, 0.7393, 0.7929], ["Zr", 0.1474, 0.4853, 0.8923], ["B", 0.8644, 0.2662, 0.7114], ["B", 0.2802, 0.2839, 0.6653], ["O", 0.8591, 0.163, 0.9634], ["O", 0.1675, 0.618, 0.7006], ["N", 0.3195, 0.653, 0.6559], ["O", 0.4145, 0.9576, 0.9048], ["N", 0.7467, 0.483, 0.7741], ["O", 0.7198, 0.6962, 0.9204], ["O", 0.9964, 0.9486, 0.7002], ["N", 0.3058, 0.2413, 0.8623], ["B", 0.9611, 0.9346, 0.8868], ["N", 0.5623, 0.548, 0.7966], ["Zr", 0.4964, 0.8534, 0.9306], ["N", 0.5252, 0.741, 0.7707], ["O", 0.8084, 0.1736, 0.8433], ["N", 0.5887, 0.4864, 0.6959], ["Zr", 0.8712, 0.5531, 0.687], ["O", 0.005, 0.0831, 0.8087], ["B", 0.4543, 0.953, 0.6847], ["O", 0.0029, 0.0116, 0.6489], ["Zr", 0.8445, 0.1313, 0.8024], ["O", 0.6654, 0.3094, 0.9633], ["O", 0.6688, 0.8304, 0.6502], ["Zr", 0.9433, 0.4874, 0.7606], ["O", 0.1965, 0.3326, 0.6518], ["B", 0.918, 0.1043, 0.7401], ["O", 0.3167, 0.3141, 0.6954], ["Zr", 0.7976, 0.2914, 0.8774], ["B", 0.7215, 0.7225, 0.9497], ["B", 0.6896, 0.7701, 0.8948], ["N", 0.3591, 0.6865, 0.8951], ["O", 0.4912, 0.3443, 0.9116], ["N", 0.0904, 0.6663, 0.8954], ["O", 0.7326, 0.7003, 0.7597], ["Zr", 0.4941, 0.0896, 0.8151], ["N", 0.0489, 0.0146, 0.8625], ["O", 0.8267, 0.1419, 0.6527], ["Zr", 0.9261, 0.8599, 0.7406], ["Zr", 0.8427, 0.988, 0.6773], ["O", 0.804, 0.6715, 0.9654], ["O", 0.7296, 0.8108, 0.8092], ["O", 0.3594, 0.6991, 0.9612], ["B", 0.2413, 0.5893, 0.7215], ["O", 0.5683, 0.6585, 0.877], ["O", 0.6525, 0.2049, 0.9158], ["O", 0.3723, 0.5934, 0.7164], ["O", 0.4846, 0.9943, 0.6548], ["B", 0.2757, 0.3375, 0.8794], ["Zr", 0.2869, 0.8214, 0.8726], ["B", 0.0306, 0.665, 0.8182], ["Zr", 0.4562, 0.1663, 0.8916], ["O", 0.4379, 0.3847, 0.7409], ["N", 0.5453, 0.0375, 0.9597], ["N", 0.2033, 0.3171, 0.908], ["O", 0.2669, 0.0066, 0.8698], ["O", 0.8357, 0.6673, 0.6534], ["N", 0.9835, 0.6913, 0.8441], ["Zr", 0.39, 0.4146, 0.8251], ["Zr", 0.1979, 0.0074, 0.682], ["O", 0.6549, 0.3818, 0.6531], ["N", 0.3181, 0.4784, 0.8653], ["N", 0.0829, 0.6437, 0.793], ["N", 0.8629, 0.3871, 0.7146], ["O", 0.0199, 0.0173, 0.9673], ["Zr", 0.9215, 0.8697, 0.8272], ["B", 0.6235, 0.1821, 0.947], ["O", 0.0042, 0.8759, 0.7841], ["O", 0.1898, 0.5454, 0.7501], ["O", 0.2707, 0.3115, 0.7895], ["N", 0.3816, 0.8686, 0.8303], ["B", 0.177, 0.6046, 0.6687], ["N", 0.1005, 0.8375, 0.956], ["Zr", 0.0031, 0.1688, 0.9334], ["O", 0.5124, 0.5095, 0.6484], ["B", 0.3159, 0.9504, 0.7342], ["O", 0.1626, 0.3206, 0.9642], ["O", 0.5054, 0.5208, 0.9659], ["O", 0.6759, 0.8106, 0.9638], ["B", 0.9705, 0.5877, 0.8709], ["O", 0.662, 0.8801, 0.9066], ["B", 0.048, 0.9342, 0.9459], ["Zr", 0.3658, 0.3564, 0.9411], ["O", 0.6328, 0.066, 0.7868], ["O", 0.7133, 0.8191, 0.7079], ["O", 0.946, 0.2911, 0.9065], ["B", 0.4514, 0.391, 0.7107], ["O", 0.0526, 0.1294, 0.745], ["N", 0.001, 0.9643, 0.918], ["O", 0.8347, 0.5049, 0.8879], ["O", 0.1627, 0.8576, 0.6522], ["B", 0.4274, 0.6191, 0.879], ["B", 0.6378, 0.7063, 0.7867], ["B", 0.5859, 0.4536, 0.6651], ["O", 0.2039, 0.9861, 0.7397], ["B", 0.2012, 0.0882, 0.8636], ["O", 0.3191, 0.554, 0.806], ["B", 0.7798, 0.6005, 0.7545], ["Zr", 0.5286, 0.6873, 0.683], ["N", 0.8661, 0.1417, 0.7134], ["Zr", 0.1735, 0.0967, 0.779], ["O", 0.9232, 0.3105, 0.7793], ["O", 0.3297, 0.1811, 0.9634], ["O", 0.5826, 0.1974, 0.8574], ["O", 0.5244, 0.8867, 0.6985], ["N", 0.3174, 0.1827, 0.6525]]}, "structure_after_r2scan": {"lattice_angstrom": [[9.228, 5.328, 0.0], [-9.228, 5.328, 0.0], [0.0, 0.0, 44.558]], "sites_fractional": [["Si", 0.005, 0.5051, 0.6179], ["Si", 0.1656, 0.8348, 0.6149], ["Si", 0.0003, 0.0002, 0.6128], ["Si", 0.1716, 0.331, 0.6157], ["Si", 0.3294, 0.6643, 0.6168], ["Si", 0.3293, 0.1651, 0.6147], ["Si", 0.5021, 0.5004, 0.6117], ["Si", 0.6669, 0.8321, 0.6125], ["Si", 0.4964, 0.9986, 0.6173], ["Si", 0.6665, 0.3376, 0.6141], ["Si", 0.8363, 0.6662, 0.6166], ["Si", 0.833, 0.1622, 0.6171], ["C", 0.1676, 0.6686, 0.6013], ["C", 0.3338, 0.0006, 0.6013], ["C", 0.166, 0.1663, 0.5995], ["C", 0.3342, 0.5005, 0.601], ["C", 0.498, 0.8328, 0.6021], ["C", 0.4984, 0.3316, 0.6], ["C", 0.6698, 0.6665, 0.6002], ["C", 0.8326, 0.9994, 0.5999], ["C", 0.666, 0.167, 0.6035], ["C", 0.8365, 0.5003, 0.6016], ["C", 0.9989, 0.832, 0.6007], ["C", 0.0021, 0.3333, 0.604], ["Si", 0.1668, 0.6669, 0.559], ["Si", 0.3335, 0.0, 0.5589], ["Si", 0.1665, 0.1667, 0.558], ["Si", 0.333, 0.5002, 0.5586], ["Si", 0.4986, 0.8331, 0.5591], ["Si", 0.4993, 0.3324, 0.558], ["Si", 0.668, 0.6667, 0.5581], ["Si", 0.8333, 0.0002, 0.5581], ["Si", 0.6665, 0.1665, 0.5595], ["Si", 0.8348, 0.5004, 0.5591], ["Si", 0.9994, 0.8323, 0.5585], ["Si", 0.0003, 0.3332, 0.5599], ["C", 0.1667, 0.5, 0.5445], ["C", 0.3333, 0.8333, 0.5445], ["C", 0.1667, 1.0, 0.5445], ["C", 0.3333, 0.3333, 0.5445], ["C", 0.5, 0.6667, 0.5445], ["C", 0.5, 0.1667, 0.5445], ["C", 0.6667, 0.5, 0.5445], ["C", 0.8333, 0.8333, 0.5445], ["C", 0.6667, 1.0, 0.5445], ["C", 0.8333, 0.3333, 0.5445], ["C", 0.0, 0.6667, 0.5445], ["C", 0.0, 0.1667, 0.5445], ["Si", 0.1667, 0.5, 0.502], ["Si", 0.3333, 0.8333, 0.502], ["Si", 0.1667, 1.0, 0.502], ["Si", 0.3333, 0.3333, 0.502], ["Si", 0.5, 0.6667, 0.502], ["Si", 0.5, 0.1667, 0.502], ["Si", 0.6667, 0.5, 0.502], ["Si", 0.8333, 0.8333, 0.502], ["Si", 0.6667, 1.0, 0.502], ["Si", 0.8333, 0.3333, 0.502], ["Si", 0.0, 0.6667, 0.502], ["Si", 0.0, 0.1667, 0.502], ["C", 0.1667, 0.6667, 0.4878], ["C", 0.3333, 0.0, 0.4878], ["C", 0.1667, 0.1667, 0.4878], ["C", 0.3333, 0.5, 0.4878], ["C", 0.5, 0.8333, 0.4878], ["C", 0.5, 0.3333, 0.4878], ["C", 0.6667, 0.6667, 0.4878], ["C", 0.8333, 0.0, 0.4878], ["C", 0.6667, 0.1667, 0.4878], ["C", 0.8333, 0.5, 0.4878], ["C", 0.0, 0.8333, 0.4878], ["C", 0.0, 0.3333, 0.4878], ["Si", 0.1667, 0.6667, 0.4455], ["Si", 0.3333, 0.0, 0.4455], ["Si", 0.1667, 0.1667, 0.4455], ["Si", 0.3333, 0.5, 0.4455], ["Si", 0.5, 0.8333, 0.4455], ["Si", 0.5, 0.3333, 0.4455], ["Si", 0.6667, 0.6667, 0.4455], ["Si", 0.8333, 0.0, 0.4455], ["Si", 0.6667, 0.1667, 0.4455], ["Si", 0.8333, 0.5, 0.4455], ["Si", 0.0, 0.8333, 0.4455], ["Si", 0.0, 0.3333, 0.4455], ["C", 1.0, 0.5, 0.4315], ["C", 0.1667, 0.8333, 0.4315], ["C", 0.0, 0.0, 0.4315], ["C", 0.1667, 0.3333, 0.4315], ["C", 0.3333, 0.6667, 0.4315], ["C", 0.3333, 0.1667, 0.4315], ["C", 0.5, 0.5, 0.4315], ["C", 0.6667, 0.8333, 0.4315], ["C", 0.5, 1.0, 0.4315], ["C", 0.6667, 0.3333, 0.4315], ["C", 0.8333, 0.6667, 0.4315], ["C", 0.8333, 0.1667, 0.4315], ["Si", 1.0, 0.5, 0.389], ["Si", 0.1667, 0.8333, 0.389], ["Si", 0.0, 0.0, 0.389], ["Si", 0.1667, 0.3333, 0.389], ["Si", 0.3333, 0.6667, 0.389], ["Si", 0.3333, 0.1667, 0.389], ["Si", 0.5, 0.5, 0.389], ["Si", 0.6667, 0.8333, 0.389], ["Si", 0.5, 1.0, 0.389], ["Si", 0.6667, 0.3333, 0.389], ["Si", 0.8333, 0.6667, 0.389], ["Si", 0.8333, 0.1667, 0.389], ["C", 0.1667, 0.6667, 0.3748], ["C", 0.3333, 0.0, 0.3748], ["C", 0.1667, 0.1667, 0.3748], ["C", 0.3333, 0.5, 0.3748], ["C", 0.5, 0.8333, 0.3748], ["C", 0.5, 0.3333, 0.3748], ["C", 0.6667, 0.6667, 0.3748], ["C", 0.8333, 0.0, 0.3748], ["C", 0.6667, 0.1667, 0.3748], ["C", 0.8333, 0.5, 0.3748], ["C", 0.0, 0.8333, 0.3748], ["C", 0.0, 0.3333, 0.3748], ["H", 0.1667, 0.6667, 0.3508], ["H", 0.3333, 0.0, 0.3508], ["H", 0.1667, 0.1667, 0.3508], ["H", 0.3333, 0.5, 0.3508], ["H", 0.5, 0.8333, 0.3508], ["H", 0.5, 0.3333, 0.3508], ["H", 0.6667, 0.6667, 0.3508], ["H", 0.8333, 0.0, 0.3508], ["H", 0.6667, 0.1667, 0.3508], ["H", 0.8333, 0.5, 0.3508], ["H", 0.0, 0.8333, 0.3508], ["H", 0.0, 0.3333, 0.3508], ["Si", 0.9979, 0.5022, 0.9979], ["Si", 0.1555, 0.8329, 0.9956], ["Si", 0.002, 0.0008, 0.0038], ["Si", 0.1642, 0.3316, 0.0007], ["Si", 0.3359, 0.6713, 0.9977], ["Si", 0.3319, 0.1662, 0.0002], ["Si", 0.4996, 0.5016, 0.0021], ["Si", 0.6679, 0.8295, 0.001], ["Si", 0.5067, 0.0045, 0.9976], ["Si", 0.665, 0.3265, 0.9997], ["Si", 0.8267, 0.6656, 0.0025], ["Si", 0.8364, 0.1648, 0.9994], ["C", 0.1655, 0.6695, 0.011], ["C", 0.3311, 0.9968, 0.0112], ["C", 0.1678, 0.1682, 0.0157], ["C", 0.3307, 0.5013, 0.0136], ["C", 0.5025, 0.8354, 0.0129], ["C", 0.5005, 0.3325, 0.014], ["C", 0.664, 0.6655, 0.0164], ["C", 0.8328, 0.9981, 0.0145], ["C", 0.6701, 0.1659, 0.0145], ["C", 0.8307, 0.4986, 0.013], ["C", 0.9965, 0.831, 0.015], ["C", 0.9993, 0.3361, 0.0131], ["Si", 0.1666, 0.6677, 0.0551], ["Si", 0.3325, 0.9984, 0.0552], ["Si", 0.1675, 0.1674, 0.0573], ["Si", 0.3323, 0.5004, 0.0562], ["Si", 0.5005, 0.834, 0.0558], ["Si", 0.5002, 0.3328, 0.0564], ["Si", 0.6661, 0.6665, 0.0577], ["Si", 0.8324, 0.9995, 0.0568], ["Si", 0.6673, 0.1662, 0.0564], ["Si", 0.8328, 0.4991, 0.0562], ["Si", 0.0, 0.8326, 0.057], ["Si", 0.9997, 0.3343, 0.056], ["C", 0.1667, 0.5, 0.0705], ["C", 0.3333, 0.8333, 0.0705], ["C", 0.1667, 1.0, 0.0705], ["C", 0.3333, 0.3333, 0.0705], ["C", 0.5, 0.6667, 0.0705], ["C", 0.5, 0.1667, 0.0705], ["C", 0.6667, 0.5, 0.0705], ["C", 0.8333, 0.8333, 0.0705], ["C", 0.6667, 1.0, 0.0705], ["C", 0.8333, 0.3333, 0.0705], ["C", 0.0, 0.6667, 0.0705], ["C", 0.0, 0.1667, 0.0705], ["Si", 0.1667, 0.5, 0.113], ["Si", 0.3333, 0.8333, 0.113], ["Si", 0.1667, 1.0, 0.113], ["Si", 0.3333, 0.3333, 0.113], ["Si", 0.5, 0.6667, 0.113], ["Si", 0.5, 0.1667, 0.113], ["Si", 0.6667, 0.5, 0.113], ["Si", 0.8333, 0.8333, 0.113], ["Si", 0.6667, 1.0, 0.113], ["Si", 0.8333, 0.3333, 0.113], ["Si", 0.0, 0.6667, 0.113], ["Si", 0.0, 0.1667, 0.113], ["C", 0.1667, 0.6667, 0.1272], ["C", 0.3333, 0.0, 0.1272], ["C", 0.1667, 0.1667, 0.1272], ["C", 0.3333, 0.5, 0.1272], ["C", 0.5, 0.8333, 0.1272], ["C", 0.5, 0.3333, 0.1272], ["C", 0.6667, 0.6667, 0.1272], ["C", 0.8333, 0.0, 0.1272], ["C", 0.6667, 0.1667, 0.1272], ["C", 0.8333, 0.5, 0.1272], ["C", 0.0, 0.8333, 0.1272], ["C", 0.0, 0.3333, 0.1272], ["Si", 0.1667, 0.6667, 0.1695], ["Si", 0.3333, 0.0, 0.1695], ["Si", 0.1667, 0.1667, 0.1695], ["Si", 0.3333, 0.5, 0.1695], ["Si", 0.5, 0.8333, 0.1695], ["Si", 0.5, 0.3333, 0.1695], ["Si", 0.6667, 0.6667, 0.1695], ["Si", 0.8333, 0.0, 0.1695], ["Si", 0.6667, 0.1667, 0.1695], ["Si", 0.8333, 0.5, 0.1695], ["Si", 0.0, 0.8333, 0.1695], ["Si", 0.0, 0.3333, 0.1695], ["C", 1.0, 0.5, 0.1835], ["C", 0.1667, 0.8333, 0.1835], ["C", 0.0, 0.0, 0.1835], ["C", 0.1667, 0.3333, 0.1835], ["C", 0.3333, 0.6667, 0.1835], ["C", 0.3333, 0.1667, 0.1835], ["C", 0.5, 0.5, 0.1835], ["C", 0.6667, 0.8333, 0.1835], ["C", 0.5, 1.0, 0.1835], ["C", 0.6667, 0.3333, 0.1835], ["C", 0.8333, 0.6667, 0.1835], ["C", 0.8333, 0.1667, 0.1835], ["Si", 1.0, 0.5, 0.226], ["Si", 0.1667, 0.8333, 0.226], ["Si", 0.0, 0.0, 0.226], ["Si", 0.1667, 0.3333, 0.226], ["Si", 0.3333, 0.6667, 0.226], ["Si", 0.3333, 0.1667, 0.226], ["Si", 0.5, 0.5, 0.226], ["Si", 0.6667, 0.8333, 0.226], ["Si", 0.5, 1.0, 0.226], ["Si", 0.6667, 0.3333, 0.226], ["Si", 0.8333, 0.6667, 0.226], ["Si", 0.8333, 0.1667, 0.226], ["C", 0.1667, 0.6667, 0.2402], ["C", 0.3333, 0.0, 0.2402], ["C", 0.1667, 0.1667, 0.2402], ["C", 0.3333, 0.5, 0.2402], ["C", 0.5, 0.8333, 0.2402], ["C", 0.5, 0.3333, 0.2402], ["C", 0.6667, 0.6667, 0.2402], ["C", 0.8333, 0.0, 0.2402], ["C", 0.6667, 0.1667, 0.2402], ["C", 0.8333, 0.5, 0.2402], ["C", 0.0, 0.8333, 0.2402], ["C", 0.0, 0.3333, 0.2402], ["H", 0.1667, 0.6667, 0.2642], ["H", 0.3333, 0.0, 0.2642], ["H", 0.1667, 0.1667, 0.2642], ["H", 0.3333, 0.5, 0.2642], ["H", 0.5, 0.8333, 0.2642], ["H", 0.5, 0.3333, 0.2642], ["H", 0.6667, 0.6667, 0.2642], ["H", 0.8333, 0.0, 0.2642], ["H", 0.6667, 0.1667, 0.2642], ["H", 0.8333, 0.5, 0.2642], ["H", 0.0, 0.8333, 0.2642], ["H", 0.0, 0.3333, 0.2642], ["O", 0.3304, 0.0545, 0.8006], ["N", 0.0262, 0.5322, 0.6564], ["Zr", 0.585, 0.8922, 0.7443], ["O", 0.818, 0.8135, 0.8763], ["N", 0.3747, 0.861, 0.7526], ["Zr", 0.3798, 0.4907, 0.7626], ["B", 0.6334, 0.4362, 0.7944], ["O", 0.988, 0.5162, 0.9606], ["N", 0.3533, 0.9704, 0.7021], ["O", 0.8271, 0.9833, 0.7568], ["Zr", 0.9609, 0.6368, 0.931], ["N", 0.8996, 0.6314, 0.7315], ["O", 0.5571, 0.3142, 0.8116], ["O", 0.0009, 0.4499, 0.859], ["Zr", 0.3234, 0.7251, 0.7926], ["Zr", 0.1443, 0.4672, 0.8913], ["B", 0.8791, 0.2547, 0.7115], ["B", 0.2878, 0.2809, 0.666], ["O", 0.8593, 0.157, 0.9632], ["O", 0.1658, 0.5994, 0.7012], ["N", 0.316, 0.6493, 0.6557], ["O", 0.406, 0.9395, 0.9047], ["N", 0.7558, 0.4673, 0.775], ["O", 0.7085, 0.6804, 0.9205], ["O", 0.9868, 0.9266, 0.7008], ["N", 0.3024, 0.2223, 0.8621], ["B", 0.9566, 0.9159, 0.8872], ["N", 0.5742, 0.5357, 0.7974], ["Zr", 0.4925, 0.8406, 0.9304], ["N", 0.5315, 0.7195, 0.7699], ["O", 0.796, 0.1617, 0.8398], ["N", 0.6061, 0.4562, 0.6955], ["Zr", 0.8569, 0.5309, 0.6881], ["O", 0.0109, 0.0676, 0.8093], ["B", 0.45, 0.949, 0.6835], ["O", 0.0014, 0.0031, 0.6494], ["Zr", 0.844, 0.1053, 0.8011], ["O", 0.6625, 0.3007, 0.963], ["O", 0.6684, 0.8233, 0.6496], ["Zr", 0.947, 0.4644, 0.7605], ["O", 0.2031, 0.3294, 0.6524], ["B", 0.9377, 0.0913, 0.7397], ["O", 0.3325, 0.3191, 0.6955], ["Zr", 0.7939, 0.2774, 0.8765], ["B", 0.7173, 0.7132, 0.9496], ["B", 0.6835, 0.7539, 0.8943], ["N", 0.3547, 0.6684, 0.8947], ["O", 0.4849, 0.3292, 0.9112], ["N", 0.0884, 0.648, 0.8953], ["O", 0.7459, 0.6889, 0.7606], ["Zr", 0.5135, 0.08, 0.8152], ["N", 0.0456, 0.9962, 0.8631], ["O", 0.8249, 0.131, 0.653], ["Zr", 0.9476, 0.8442, 0.7425], ["Zr", 0.8397, 0.9762, 0.6778], ["O", 0.8036, 0.6669, 0.9651], ["O", 0.7346, 0.8043, 0.8087], ["O", 0.3543, 0.6909, 0.9614], ["B", 0.2417, 0.571, 0.7217], ["O", 0.565, 0.6427, 0.876], ["O", 0.6474, 0.1908, 0.9157], ["O", 0.3768, 0.5847, 0.7166], ["O", 0.4823, 0.9948, 0.654], ["B", 0.2722, 0.3194, 0.879], ["Zr", 0.286, 0.8052, 0.8714], ["B", 0.0365, 0.6467, 0.8181], ["Zr", 0.4489, 0.1486, 0.8916], ["O", 0.4576, 0.3793, 0.7411], ["N", 0.5424, 0.0281, 0.9595], ["N", 0.1996, 0.2992, 0.9075], ["O", 0.2639, 0.9877, 0.8681], ["O", 0.8345, 0.6559, 0.6534], ["N", 0.9887, 0.6758, 0.8438], ["Zr", 0.4008, 0.4061, 0.8257], ["Zr", 0.191, 0.9943, 0.6813], ["O", 0.6583, 0.368, 0.6511], ["N", 0.3157, 0.4602, 0.8652], ["N", 0.0901, 0.6228, 0.7934], ["N", 0.8645, 0.3689, 0.7148], ["O", 0.0179, 0.0077, 0.9671], ["Zr", 0.9208, 0.8493, 0.8281], ["B", 0.6212, 0.1722, 0.9467], ["O", 0.0146, 0.8582, 0.7872], ["O", 0.1891, 0.5177, 0.7498], ["O", 0.2832, 0.2972, 0.7902], ["N", 0.39, 0.8563, 0.8299], ["B", 0.1714, 0.5932, 0.6691], ["N", 0.1019, 0.8286, 0.9567], ["Zr", 0.0018, 0.1578, 0.9332], ["O", 0.518, 0.5014, 0.6496], ["B", 0.3104, 0.9218, 0.7333], ["O", 0.1619, 0.3155, 0.9636], ["O", 0.5055, 0.5141, 0.9656], ["O", 0.6739, 0.8044, 0.9634], ["B", 0.9703, 0.5708, 0.8706], ["O", 0.6543, 0.8646, 0.9052], ["B", 0.0464, 0.9221, 0.9462], ["Zr", 0.3659, 0.3494, 0.9406], ["O", 0.6337, 0.0392, 0.7847], ["O", 0.6924, 0.8086, 0.7078], ["O", 0.9409, 0.2718, 0.9053], ["B", 0.4694, 0.3821, 0.7108], ["O", 0.0717, 0.1136, 0.7457], ["N", 0.9969, 0.9439, 0.9183], ["O", 0.832, 0.4879, 0.8864], ["O", 0.163, 0.85, 0.6515], ["B", 0.4233, 0.602, 0.8787], ["B", 0.6451, 0.6918, 0.7866], ["B", 0.591, 0.438, 0.6644], ["O", 0.192, 0.9477, 0.741], ["B", 0.1982, 0.0703, 0.8632], ["O", 0.3277, 0.5403, 0.806], ["B", 0.7864, 0.5839, 0.7552], ["Zr", 0.5159, 0.6866, 0.6811], ["N", 0.8949, 0.1379, 0.713], ["Zr", 0.1815, 0.0807, 0.7813], ["O", 0.9245, 0.2839, 0.7775], ["O", 0.3284, 0.1759, 0.9636], ["O", 0.5786, 0.1806, 0.8586], ["O", 0.5223, 0.884, 0.6962], ["N", 0.3168, 0.174, 0.6532]]}, "definitions": "The barrier for holes is the channel's valence edge less the insulator's, and that for electrons is the insulator's conduction edge less the channel's. By our own rule, the glass's valence edge passes over one filled level for every 20 anions, which in oxides usually puts it 0.2 to 0.7 eV under the highest, and with nitrogen can put it further. Its conduction edge passes over up to as many empty levels that are spread over fewer than ten atoms.", "run_times": ["r²SCAN and HSE06 on the channel's crystal (8 atoms): 8 s on 16 vCPUs (Intel Xeon).", "melt, quench and vibrations of the glass with PET-MAD, 6 runs (116 atoms): 2,058 to 3,428 s each on 4 vCPUs (AMD EPYC).", "r²SCAN relaxation of the glass in the DFT code, 6 runs (116 atoms): 168 to 558 s each on 16 vCPUs (AMD EPYC, Intel Xeon).", "levels of the glass in the DFT code, once with HSE06 and twice with dielectric-dependent PBE0, 6 runs (116 atoms): 211 to 579 s each on 16 vCPUs (AMD EPYC, Intel Xeon).", "melt and quench of the insulator on the channel with PET-MAD, 10 runs (289 atoms): 886 to 1,670 s each on 16 vCPUs (AMD EPYC, Intel Xeon).", "r²SCAN relaxation of the stack in the DFT code, 10 runs (385 atoms): 208 to 680 s each on 16 vCPUs (AMD EPYC, Intel Xeon)."]}